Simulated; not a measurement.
{"formula": "ZnTa2O6", "space_group": "Pbcn", "property": "electronic permittivity and Born charges", "method": {"name": "HSE06 perturbation theory, with the ions held, on the structure from r²SCAN", "program": "dft", "known_error": "In our tests of HSE06 on 19 crystals without moments, the electronic permittivity was typically 2% from the measured one, and at worst 35% too low."}, "notes": ["The indices and the reflectance, at normal incidence, hold well below the gap and above the vibrations, and the polarisability is by Clausius and Mossotti's relation. A single permittivity is a mean over directions, and the single index and the reflectance follow from the mean electronic permittivity. The principal indices are listed lowest first, and the birefringence is their spread.", "Tensors have x along a and y in the plane of a and b, and a Born tensor is that of the atom at its site's listed position, with a row for each direction of the field. An element's sites are numbered in the structure's order.", "The structure's stability wasn't tested in HSE06.", "The values leave out spin–orbit coupling.", "The remaining notes are on the crystal's structure and ground state.", "In a wide-gap oxide of Ti, V, Nb, Ta, Mo or W, the gap in r²SCAN is typically 0 to 15% below the measured edge of absorption, by our tests."], "structure": {"cell": {"a": 4.707, "b": 17.119, "c": 5.059}, "sites": [["Zn", "4c", 0, 0.1022, 0.25], ["Ta", "4c", 0, 0.444, 0.25], ["Ta", "4c", 0, 0.7802, 0.25], ["O", "8d", 0.2188, 0.4646, 0.5719], ["O", "8d", 0.2299, 0.1286, 0.5987], ["O", "8d", 0.239, 0.2106, 0.0738]], "relaxed_in": "r²SCAN", "starting_structure": "a measured one from the Crystallography Open Database"}, "values": {"electronic_permittivity": 4.66, "refractive_index": 2.16, "principal_refractive_indices": [2.121, 2.177, 2.178], "birefringence": 0.057, "reflectance_below_the_gap": 0.135, "electronic_polarisability_Å3_per_formula_unit": 13.4, "electronic_permittivity_tensor": [[4.74, 0, 0], [0, 4.5, 0], [0, 0, 4.74]], "born_charges_e": [{"site": "Zn", "mean": 2.66, "tensor": [[2.73, 0, -0.11], [0, 2.52, 0], [-0.07, 0, 2.72]]}, {"site": "Ta1", "mean": 6.45, "tensor": [[5.79, 0, -0.6], [0, 6.74, 0], [0, 0, 6.83]]}, {"site": "Ta2", "mean": 7.42, "tensor": [[8.22, 0, 0], [0, 6.55, 0], [-0.2, 0, 7.48]]}, {"site": "O1", "mean": -2.54, "tensor": [[-2.1, 0.52, -0.56], [0.52, -2.33, -0.7], [-0.61, -0.87, -3.18]]}, {"site": "O2", "mean": -2.8, "tensor": [[-3.02, 1.85, -0.47], [1.73, -3.36, 0.08], [-0.43, -0.11, -2.0]]}, {"site": "O3", "mean": -2.93, "tensor": [[-3.24, -0.98, -1.86], [-1.06, -2.21, -0.72], [-1.66, -0.65, -3.33]]}]}, "ground_state": {"method": "r²SCAN", "program": "dft", "energy_above_hull_meV_per_atom": 0, "magnetic_order": "none"}, "notes_on_the_results": {"notes": ["The field's k-mesh was a little too coarse. So the response is corrected by two thirds of the change that r²SCAN shows from that mesh to a converged one, since HSE06's electronic permittivity changed by about that share in our tests. Uncorrected, its mean is 4.63."]}, "run_times": {"this_property": ["HSE06 single point (36 atoms, 9 k-points): 63 s on 16 vCPUs (AMD EPYC).", "HSE06 DFPT permittivity and Born charges with their ground state (36 atoms, 9 k-points): 8.6 min on 16 vCPUs (AMD EPYC).", "r²SCAN DFPT permittivity and Born charges with their ground state, 2 runs (36 atoms): 42 s (9 k-points) and 5.2 min (24 k-points, 96-point k-mesh for the field's response in a reduced basis) on 16 vCPUs.", "Together these used 4.1 vCPU-hours."]}}